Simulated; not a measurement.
{"formula": "FeSb(P2O7)2", "space_group": "Pna2_1", "property": "refractive index and optical absorption", "method": {"name": "r²SCAN+U by independent particles, moved to HSE06's gap, without excitons, local fields, phonons or spin–orbit coupling", "program": "dft", "known_error": "We have no test on magnets, and in our tests on 54 other crystals with direct gaps over 1.2 eV, it missed the refractive index measured below the gap by 3% on average."}, "notes": ["In a magnet one shift for all transitions is crude, and those within an ion's own shell, which colour many such crystals, are missing. If p, d or f levels of Sb form a band edge, spin–orbit coupling mixes them, which can brighten a weak or forbidden transition, though not one that parity forbids.", "The onsets share the error of HSE06's gap. In our tests on 44 magnetic insulators of 3d metals, HSE06 missed the measured gap, mostly an edge of absorption, by 0.7 eV on average, and was usually too wide.", "The remaining notes are on the crystal's structure and ground state.", "In our tests on oxides, the gap in r²SCAN with a U missed measured ones by 0.5 eV on average, and was about as often too wide as too narrow.", "r²SCAN+U can choose the wrong magnetic order, or give one to a crystal that really has none."], "structure": {"cell": {"a": 7.88, "b": 15.943, "c": 7.901}, "sites": [["Fe", "4a", 0.0109, 0.1263, -0.0012], ["Sb", "4a", 0.0211, 0.3771, 0.4961], ["P", "4a", 0.0929, 0.8148, 0.1103], ["P", "4a", 0.1003, 0.5682, 0.3751], ["P", "4a", 0.1069, 0.3253, 0.1081], ["P", "4a", 0.1223, 0.0728, 0.3975], ["O", "4a", 0.0125, 0.3163, 0.2815], ["O", "4a", 0.0245, 0.4265, 0.7239], ["O", "4a", 0.01, 0.4056, 0.0318], ["O", "4a", 0.024, 0.9983, 0.4555], ["O", "4a", 0.0612, 0.1545, 0.5008], ["O", "4a", 0.068, 0.249, 0.0048], ["O", "4a", 0.069, 0.7195, 0.1199], ["O", "4a", 0.103, 0.8549, 0.2793], ["O", "4a", 0.1201, 0.0965, 0.2139], ["O", "4a", 0.1389, 0.4746, 0.4049], ["O", "4a", 0.1917, 0.5644, 0.9593], ["O", "4a", 0.2107, 0.8511, 0.6235], ["O", "4a", 0.2388, 0.1163, 0.8621], ["O", "4a", 0.2481, 0.3302, 0.5058]], "relaxed_in": "r²SCAN+U (U = 2.5 eV on Fe)", "starting_structure": "a calculated one from the Materials Project"}, "values": {"refractive_index_at_long_wavelengths": 1.68, "electronic_permittivity": 2.83, "refractive_index_at_589_nm": 1.71, "refractive_index_at_589_nm_by_polarisation": {"along a": 1.7, "along b": 1.71, "along c": 1.71}, "birefringence_at_long_wavelengths": 0.011, "birefringence_at_589_nm": 0.013, "abbe_number": 35, "onset_of_direct_absorption_at_1_per_μm_eV": 4.25, "onset_above_band_gap_eV": 0.02, "onset_of_direct_absorption_at_10_per_μm_eV": 4.39, "direct_absorption_at_589_nm_per_μm": 0, "efficiency_of_an_ideal_solar_cell_0.5_μm_thick_by_direct_absorption_percent": 0.0}, "ground_state": {"method": "r²SCAN+U", "program": "dft", "energy_above_hull_meV_per_atom": 6, "magnetic_order": "antiferromagnetic"}, "notes_on_the_results": {"notes": ["Every transition is moved up by 1.19 eV, which makes the least direct gap 4.25 eV, as in HSE06. That is also its band gap, to within 0.02 eV.", "The transition across r²SCAN+U's least direct gap, at Γ, is weak: its Kane energy 2|p|²/m is 0.07 eV, as a mean over polarisations (0.15 along a, 0.06 along b and 0.00 along c). Several states lie at each end, and the Kane energy is summed over those at one end. The first transition at that point whose mean Kane energy is 1 eV or more lies 2.73 eV higher.", "The polarisations' onsets lie close together: their spread, from where one reaches 1 per μm to where all do, is 0.05 eV.", "Up to 11 eV, the mean ε₂, smoothed by 0.1 eV, has peaks of 0.99 at 4.7 eV and 1.3 at 6.7 eV."]}, "run_times": {"this_property": ["HSE06 single point with band energies (80 atoms, 8 k-points, bands at 1 k-point, spin-polarised): 12 min on 32 vCPUs (Intel Xeon).", "r²SCAN+U single point with independent-particle optics (80 atoms, 48 k-points, 24-point k-mesh for the optics, 510 bands, k·p interpolation between the k-points, spin-polarised): 4.2 min on 16 vCPUs (AMD EPYC).", "r²SCAN+U single point with independent-particle optics (80 atoms, 48 k-points, 1 k-point for the optics, 139 empty bands, spin-polarised): 6.6 min on 16 vCPUs (AMD EPYC).", "Together these used 9.4 vCPU-hours."]}}